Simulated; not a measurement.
{"material": "amorphous SiO₂/largely crystalline HfO₂ with an oxide layer of 75% Tm and 25% Po", "family": "dipole layers between amorphous silica and largely crystalline hafnia", "design": {"dopant": "Po", "codopant": "Tm", "share": 75}, "added_cations_1e14_per_cm2": {"Po": 1.81, "Tm": 5.44}, "method": "Learned potentials made this structure. NEP89 quenched the two films, and PET-MAD relaxed them, and then, with every mass set to 25 u, melted the middle of the stack at 5000 K, held it at 3200 K for 4.5 ps, cooled it to 1400 K in 9 ps and then to 100 K, and relaxed it. r²SCAN in our DFT code at 500 eV (PAW, Γ point, dipole correction) then relaxed it for up to 12 steps, towards 0.12 eV/Å. Atoms tagged 0 stayed where the potentials put them, and those tagged 2 moved as one body. The undoped stacks' and crystalline oxides' values were calculated beforehand in our DFT code, with the same PAW files. A threshold shift is the vacuum step of a blank, which is the same stack with a layer of HfO₂, less this stack's. The learned potential is poor for open 4f shells, so it melted Lu in place of Tm, and only the DFT relaxation tells the two apart. There Tm is trivalent, with its 4f electrons held in the core, so their levels are left out of the gap.", "check_against_measurements": "This method missed its check: for six elements, differences between mean shifts were 0.32 V off, where 0.25 was allowed and predicting no change gives 0.44. That supports a large change's direction, and not its size. The other quantities are unchecked. No measured shift was compared for Po. No measured shift was compared for Tm.", "limits": "There is no silicon channel, gate metal or fixed charge, and the layer was put at the interface by hand. The potentials have no explicit long-range electrostatics. PET-MAD's energies favour large dipoles more than r²SCAN's do, so it probably exaggerates differences between layers. The slab's free faces can set its gap. The melt's height is fixed by an assumed volume for each oxide, which the added thickness mostly repeats.", "note": "This is one small glass. Its step scatters from glass to glass by 0.6 to 1.2 V, depending on the layer, so only the mean of many is a prediction. A state's shares are as our DFT code divides it among the atoms, and another division would give other shares.", "caution": "Some of these results are doubtful; see the notes after them.", "zero_of_the_shifts": "The blank only adds HfO₂ to HfO₂, which should shift nothing, yet its vacuum step lies 0.26 ± 0.05 V from that of the stack with no layer, for an unknown cause. So the zero of these shifts is unsure by about that much, and those from the blank were mostly more negative than the measured ones.", "threshold_shift_of_all_cells_V": {"mean": -0.529, "standard_error": 0.073, "cells": 125, "mean_from_the_stack_with_no_layer": -0.262}, "r2SCAN": {"vacuum_step_hafnia_less_silica_eV": -2.238, "slab_gap_eV": 3.324, "highest_filled_state_shares": {"O": 0.95, "Si": 0.03, "Hf": 0.0, "Po": 0.01, "Tm": 0.01}, "lowest_empty_state_shares": {"O": 0.44, "Si": 0.01, "Hf": 0.07, "Po": 0.47, "Tm": 0.02}, "threshold_shift_V": 0.31, "largest_force_left_eV_per_angstrom": 0.069, "dopants": {"Po": {"effective_coordination_number": 3.74, "oxygen_bond_angstrom": 2.085, "share_of_its_oxygens_on_Si": 0.5, "share_of_its_oxygens_on_Hf": 0.5}, "Tm": {"effective_coordination_number": 5.33, "oxygen_bond_angstrom": 2.197, "share_of_its_oxygens_on_Si": 0.57, "share_of_its_oxygens_on_Hf": 0.5}}, "Si_O_Si_bridges": 39, "oxygens_on_one_Si": 18, "O_O_bonds": 0}, "structure_from_the_learned_potentials": {"cell_angstrom": [10.5, 10.5, 29.0], "elements": "O O O O Si O O Si Si Si O O Si O O O O Si Si O O O O O Si Si O Si O O O O O Si Si Si O Si Si Si Si O O O O O O Si O O O O O O O O O O Si Si Si O O Si O O Si O O O Si O O O O O Hf O O Hf O O O O Hf O O O O O O O Hf O Hf O Hf O O Hf O O Hf Hf Hf Hf O Hf Hf O O Hf O O Hf O O O O O O Hf Hf O Hf O O O O O Hf Hf Hf O O Hf O Hf O O Hf O O O O O Po O Tm O O O Po Tm O O O O O Tm O O Tm Tm Tm", "tags": "101101000001100010010001011001010111111110001101100101011110111010010001211112222122122111112211122211121112211212122121211121121212222212211222111111111111111111111", "positions_angstrom": [[0.645, 10.368, 14.708], [8.428, 9.501, 7.268], [1.132, 2.796, 9.497], [4.048, 7.737, 10.933], [6.46, 1.243, 5.791], [9.103, 8.784, 11.718], [7.334, 5.438, 5.508], [0.918, 10.482, 6.306], [5.293, 10.36, 8.036], [8.407, 6.592, 5.967], [3.147, 2.494, 5.874], [3.252, 4.194, 20.238], [7.992, 9.447, 10.766], [2.041, 4.934, 5.845], [6.105, 4.55, 7.758], [6.341, 0.931, 7.384], [5.175, 10.373, 9.659], [0.314, 2.493, 8.118], [7.405, 8.448, 7.963], [2.088, 9.147, 9.906], [0.814, 1.424, 7.028], [8.409, 8.034, 5.136], [5.873, 8.886, 7.575], [4.669, 5.362, 9.841], [0.693, 5.272, 6.712], [5.328, 10.299, 11.278], [3.763, 2.594, 12.126], [3.574, 0.929, 5.92], [9.287, 2.164, 8.511], [5.238, 2.902, 9.814], [3.861, 0.274, 7.395], [4.159, 10.049, 12.325], [2.281, 0.068, 5.408], [0.69, 9.264, 9.106], [0.276, 1.349, 15.358], [0.312, 3.632, 10.703], [3.77, 5.621, 12.422], [0.605, 6.382, 9.464], [9.353, 1.326, 9.912], [6.446, 4.45, 13.76], [2.449, 8.004, 11.026], [7.872, 6.982, 7.459], [10.147, 10.115, 5.357], [5.003, 0.852, 5.121], [6.623, 9.348, 11.674], [10.369, 7.863, 9.378], [0.218, 3.897, 7.377], [5.203, 2.749, 11.451], [1.04, 1.09, 16.87], [9.927, 5.966, 5.941], [1.153, 6.205, 7.94], [9.232, 1.376, 15.768], [7.592, 0.254, 5.131], [8.26, 2.285, 17.95], [3.555, 4.084, 7.885], [6.076, 3.849, 12.291], [1.826, 6.583, 10.484], [5.271, 5.24, 14.619], [1.764, 6.358, 16.389], [6.264, 4.364, 6.126], [4.693, 6.251, 11.198], [10.434, 0.094, 9.692], [10.286, 5.063, 10.003], [4.898, 4.13, 8.799], [9.638, 2.486, 11.018], [6.743, 2.852, 5.677], [3.355, 4.049, 6.259], [8.445, 9.169, 14.254], [0.94, 9.397, 7.51], [4.732, 4.597, 5.571], [8.635, 9.6, 5.658], [7.641, 8.487, 9.535], [4.536, 9.516, 22.063], [2.524, 6.293, 17.862], [6.953, 3.288, 14.724], [2.777, 9.35, 18.163], [1.601, 2.424, 19.846], [7.304, 0.77, 23.823], [2.007, 9.514, 21.857], [0.764, 2.516, 23.445], [7.304, 7.772, 23.835], [3.021, 7.725, 20.176], [7.304, 4.265, 23.829], [4.861, 4.27, 23.872], [7.026, 9.762, 19.707], [4.861, 7.764, 23.874], [4.54, 2.518, 22.058], [2.666, 2.795, 18.195], [1.814, 7.838, 15.661], [8.483, 4.258, 20.348], [9.891, 6.801, 13.989], [4.598, 7.602, 16.394], [6.009, 2.517, 23.452], [9.783, 9.516, 22.066], [3.01, 2.174, 16.285], [0.433, 7.4, 19.61], [7.622, 2.542, 19.779], [4.862, 0.769, 23.874], [7.256, 6.025, 21.874], [6.008, 9.516, 23.455], [0.65, 4.188, 19.656], [8.122, 7.853, 20.011], [7.166, 9.048, 15.61], [0.759, 6.017, 23.448], [4.237, 7.72, 18.357], [1.497, 9.176, 19.675], [0.683, 0.635, 19.625], [3.421, 7.766, 22.343], [6.004, 6.017, 23.455], [6.058, 1.161, 19.651], [8.066, 9.516, 17.85], [8.668, 7.768, 22.356], [8.349, 5.868, 18.26], [7.254, 9.518, 21.87], [4.546, 2.52, 19.206], [4.538, 6.018, 22.055], [10.117, 4.27, 23.876], [6.105, 7.973, 14.299], [2.058, 7.77, 23.821], [8.359, 7.401, 16.283], [9.784, 6.02, 22.062], [7.102, 5.719, 19.74], [1.819, 5.732, 19.76], [3.311, 1.178, 20.211], [3.424, 4.268, 22.34], [7.698, 5.513, 13.698], [6.226, 0.291, 15.278], [2.011, 2.519, 21.857], [3.932, 2.784, 14.706], [2.058, 4.263, 23.814], [1.838, 9.659, 16.409], [3.426, 0.767, 22.34], [8.672, 4.269, 22.355], [10.118, 0.768, 23.874], [9.787, 2.52, 22.062], [0.763, 9.514, 23.447], [4.935, 2.216, 17.249], [8.675, 0.768, 22.352], [2.058, 0.764, 23.811], [8.562, 0.689, 20.172], [9.273, 7.619, 18.252], [2.008, 6.023, 21.861], [10.115, 7.765, 23.879], [7.26, 2.522, 21.868], [1.238, 2.566, 14.893], [1.064, 3.931, 12.045], [9.09, 5.682, 15.417], [1.8, 8.336, 12.448], [0.021, 8.75, 13.402], [6.08, 3.846, 19.474], [5.891, 1.292, 11.811], [8.046, 0.496, 10.325], [4.229, 6.971, 14.435], [2.645, 3.977, 13.335], [0.198, 6.193, 16.838], [3.302, 0.303, 15.603], [5.47, 9.15, 18.81], [6.178, 6.522, 11.708], [0.224, 9.174, 17.792], [7.577, 7.503, 12.812], [2.468, 5.416, 15.274], [5.394, 6.384, 19.122], [9.639, 0.62, 18.006], [6.952, 2.015, 16.267], [4.613, 0.93, 13.854]]}, "structure_after_r2SCAN": {"cell_angstrom": [10.5, 10.5, 29.0], "elements": "O O O O Si O O Si Si Si O O Si O O O O Si Si O O O O O Si Si O Si O O O O O Si Si Si O Si Si Si Si O O O O O O Si O O O O O O O O O O Si Si Si O O Si O O Si O O O Si O O O O O Hf O O Hf O O O O Hf O O O O O O O Hf O Hf O Hf O O Hf O O Hf Hf Hf Hf O Hf Hf O O Hf O O Hf O O O O O O Hf Hf O Hf O O O O O Hf Hf Hf O O Hf O Hf O O Hf O O O O O Po O Tm O O O Po Tm O O O O O Tm O O Tm Tm Tm", "tags": "101101000001100010010001011001010111111110001101100101011110111010010001211112222122122111112211122211121112211212122121211121121212222212211222111111111111111111111", "positions_angstrom": [[0.601, 10.348, 14.675], [8.428, 9.501, 7.268], [1.132, 2.793, 9.497], [4.024, 7.729, 10.882], [6.46, 1.243, 5.791], [9.106, 8.802, 11.698], [7.334, 5.438, 5.508], [0.918, 10.482, 6.306], [5.293, 10.36, 8.036], [8.407, 6.592, 5.967], [3.147, 2.494, 5.874], [3.163, 4.118, 20.181], [7.989, 9.466, 10.751], [2.041, 4.934, 5.845], [6.105, 4.55, 7.758], [6.341, 0.931, 7.384], [5.161, 10.359, 9.654], [0.314, 2.493, 8.118], [7.405, 8.448, 7.963], [2.044, 9.156, 9.931], [0.814, 1.424, 7.028], [8.409, 8.034, 5.136], [5.873, 8.886, 7.575], [4.634, 5.35, 9.834], [0.693, 5.272, 6.712], [5.32, 10.267, 11.26], [3.739, 2.562, 12.11], [3.574, 0.929, 5.92], [9.287, 2.164, 8.511], [5.234, 2.892, 9.803], [3.861, 0.274, 7.395], [4.15, 9.998, 12.3], [2.281, 0.068, 5.408], [0.664, 9.261, 9.099], [0.222, 1.326, 15.318], [0.294, 3.63, 10.682], [3.722, 5.632, 12.401], [0.581, 6.378, 9.449], [9.338, 1.324, 9.902], [6.379, 4.432, 13.745], [2.429, 7.998, 11.017], [7.872, 6.982, 7.459], [10.147, 10.115, 5.357], [5.003, 0.852, 5.121], [6.622, 9.332, 11.663], [10.344, 7.856, 9.36], [0.218, 3.897, 7.377], [5.176, 2.715, 11.427], [0.98, 1.047, 16.831], [9.927, 5.966, 5.941], [1.153, 6.205, 7.94], [9.177, 1.333, 15.736], [7.592, 0.254, 5.131], [8.203, 2.227, 17.912], [3.555, 4.084, 7.885], [6.035, 3.813, 12.284], [1.788, 6.587, 10.482], [5.201, 5.219, 14.587], [1.7, 6.324, 16.311], [6.264, 4.364, 6.126], [4.644, 6.242, 11.173], [10.401, 0.083, 9.686], [10.264, 5.056, 9.982], [4.898, 4.13, 8.799], [9.633, 2.477, 11.012], [6.743, 2.852, 5.677], [3.355, 4.049, 6.259], [8.43, 9.102, 14.247], [0.94, 9.397, 7.51], [4.732, 4.597, 5.571], [8.635, 9.6, 5.658], [7.642, 8.49, 9.536], [4.435, 9.44, 21.997], [2.453, 6.249, 17.79], [6.92, 3.292, 14.72], [2.713, 9.287, 18.104], [1.534, 2.364, 19.776], [7.204, 0.694, 23.757], [1.906, 9.438, 21.791], [0.664, 2.44, 23.379], [7.204, 7.696, 23.768], [2.94, 7.652, 20.111], [7.204, 4.189, 23.763], [4.761, 4.194, 23.805], [6.956, 9.682, 19.636], [4.761, 7.688, 23.808], [4.44, 2.442, 21.992], [2.611, 2.739, 18.141], [1.763, 7.808, 15.592], [8.393, 4.181, 20.285], [9.865, 6.735, 13.905], [4.554, 7.543, 16.333], [5.909, 2.441, 23.386], [9.683, 9.44, 22.0], [2.965, 2.119, 16.243], [0.359, 7.324, 19.544], [7.534, 2.468, 19.719], [4.762, 0.693, 23.808], [7.155, 5.949, 21.808], [5.908, 9.44, 23.389], [0.582, 4.125, 19.574], [8.056, 7.782, 19.952], [7.122, 8.995, 15.566], [0.659, 5.941, 23.382], [4.175, 7.651, 18.286], [1.43, 9.108, 19.602], [0.622, 0.568, 19.55], [3.321, 7.69, 22.277], [5.904, 5.941, 23.389], [5.983, 1.076, 19.598], [7.989, 9.451, 17.778], [8.568, 7.692, 22.29], [8.268, 5.802, 18.191], [7.154, 9.442, 21.804], [4.481, 2.44, 19.142], [4.438, 5.942, 21.989], [10.016, 4.194, 23.81], [6.061, 7.932, 14.233], [1.957, 7.694, 23.755], [8.266, 7.305, 16.214], [9.684, 5.944, 21.996], [7.024, 5.645, 19.67], [1.743, 5.666, 19.686], [3.229, 1.112, 20.154], [3.324, 4.192, 22.274], [7.627, 5.501, 13.692], [6.187, 0.24, 15.211], [1.911, 2.443, 21.791], [3.901, 2.747, 14.693], [1.958, 4.187, 23.748], [1.782, 9.618, 16.357], [3.326, 0.691, 22.274], [8.572, 4.193, 22.288], [10.017, 0.692, 23.808], [9.687, 2.444, 21.996], [0.663, 9.438, 23.381], [4.883, 2.124, 17.202], [8.574, 0.692, 22.286], [1.957, 0.688, 23.745], [8.487, 0.616, 20.1], [9.208, 7.534, 18.183], [1.908, 5.947, 21.795], [10.015, 7.689, 23.812], [7.16, 2.446, 21.802], [1.186, 2.538, 14.854], [1.036, 3.939, 12.029], [9.045, 5.64, 15.319], [1.83, 8.296, 12.472], [0.006, 8.712, 13.382], [6.002, 3.777, 19.385], [5.865, 1.262, 11.799], [8.019, 0.514, 10.323], [4.208, 6.953, 14.367], [2.618, 3.967, 13.325], [0.134, 6.146, 16.752], [3.259, 0.249, 15.567], [5.399, 9.082, 18.745], [6.122, 6.49, 11.708], [0.16, 9.105, 17.727], [7.563, 7.47, 12.744], [2.41, 5.381, 15.209], [5.309, 6.314, 19.075], [9.571, 0.549, 17.957], [6.912, 1.955, 16.217], [4.574, 0.902, 13.808]]}, "notes_on_the_results": {"known_limit": "Where our DFT code holds a lanthanide's 4f shell in the core, it uses pslibrary's PAW files with an added f projector. That projector was set by agreement with VASP, so a repeat in VASP isn't wholly independent. "}, "run_times": ["melt and quench of 2 cells with the learned potential PET-MAD, 64 runs (165 atoms): 2,279 to 7,648 s each on 4 vCPUs (AMD EPYC, Intel Xeon).", "r²SCAN relaxation in our DFT code, 127 runs (165 atoms): 363 to 1,879 s each on 16 vCPUs (AMD EPYC, Intel Xeon).", "HSE06 single point in our DFT code, 4 runs (165 atoms): 775 to 1,304 s each on 16 vCPUs (AMD EPYC, Intel Xeon)."]}